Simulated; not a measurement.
{"formula": "CdGeAs2", "space_group": "I-42d", "property": "the elastic constants, and the bulk, shear and Young's moduli", "method": {"name": "small strains, starting from the crystal as relaxed in MS2", "program": "VASP 6.6.1", "run_in": "MS2", "as_run": ["VASP strained the relaxed crystal, in MS2."], "in_general": "The cell is strained slightly along each independent direction, its atoms are relaxed, and the elastic constants are read from the stresses, in the ground state's own method and magnetic order. The moduli are Hill's means for a dense polycrystal at 0 K. They say how a perfect crystal gives at first, and nothing of when it yields or breaks. Our DFT code, VASP or ABINIT gives the forces and stresses, and our own scripts fit the constants to them. Outside our DFT code they also relax the atoms, and they correct VASP's stress for its cutoff."}, "notes": ["VASP strained the relaxed crystal, in MS2."], "values": {"bulk_modulus_in_GPa": 62, "shear_modulus_in_GPa": 31, "Young's_modulus_in_GPa": 79}, "structure": {"cell": {"a": 5.937, "c": 11.236}, "sites": [["Cd", "4a", 0, 0, 0], ["Ge", "4b", 0, 0, 0.5], ["As", "8d", 0.2793, 0.25, 0.125]], "relaxed_in": "MS2", "starting_structure": "a calculated one from the Materials Project"}, "notes_on_the_results": {"notes": ["Elastic constants in GPa (atoms relaxed under strains of about 1%, x along a and y in the plane of a and b): C₁₁ = 92.1, C₁₂ = 47.5, C₁₃ = 48.9, C₃₃ = 81.8, C₄₄ = 41.7, C₆₆ = 40.3.", "A polycrystal, by Hill's mean: bulk modulus 61.8 GPa, shear modulus 30.8 GPa, Young's modulus 79.2 GPa, Poisson's ratio 0.29."]}, "run_times": {"this_calculation": ["The learned potential PET-OMat, finite-difference Hessian to precondition DFT's relaxation, 4 runs (8 atoms): 12 to 13 s each on 4 vCPUs (AMD EPYC), summing to 49 s.", "VASP, MS2 relaxation in a fixed cell for the elastic constants, 4 runs (8 atoms, 12×12×12 k-mesh): from 17 min (3 steps) to 70 min (4 steps) on 32 vCPUs, summing to 2.5 h.", "Together these used 78 vCPU-hours."]}}